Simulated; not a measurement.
{"formula": "ScTi2", "space_group": "Pmmn", "property": "orbital make-up of the electronic states", "method": {"name": "r²SCAN, with Löwdin's projections of the states", "program": "our DFT code", "known_error": "In our tests on 61 crystals, our DFT code and VASP agreed within 0.05 eV on a centre and 1 point on a share nine times in ten, but another choice of orbitals often changes a share by 10 to 60% of itself, and typically moves a centre by 0.1 eV, or by 0.3 for an early metal's d and 0.7 for a metal's p."}, "notes": ["Our DFT code projects the states on free atoms' orbitals, made orthogonal by Löwdin's method, and our own script averages over energy, so counts and shares are approximate.", "A shell's centre is the mean energy of the middle 80% of its filled states, over all its element's atoms, and its marks are the means around their 10% and 90% points. Its count includes its share of the bonds, so a formally empty shell has one too.", "Energies are from the Fermi level, and states are counted down to −17 eV. A shell may have gaps between its marks, so its centre is a mean and needn't be a level. Weight in a distant band can pull a mark far out, and the centre too.", "Densities of states are of both spins, and are converged to about 5%, except beside narrow peaks and in dips. Those at the Fermi level are averaged over about 0.1 eV, so beside a steep edge they take in its tail.", "The rest of the states lies in shells that aren't named, such as most elements' outer s, or in no orbital, as between the atoms. Most metals' empty p shells aren't projected on, so their neighbours' counts and shares take in part of that weight.", "The d shell of Sc is wide enough to take in part of the neighbours' states, so its weight in the filled states and at the Fermi level can be too high."], "caution": "The crystal's structure or ground state is in some doubt; see the notes after the results.", "values": {"filled_shells": {"Sc 3d": {"electrons_per_atom": 2.0, "centre_eV": -1.15, "lower_mark_eV": -2.4, "upper_mark_eV": -0.3}, "Ti 3d": {"electrons_per_atom": 2.9, "centre_eV": -1.02, "lower_mark_eV": -2.1, "upper_mark_eV": -0.3}}, "states_at_the_fermi_level_per_eV_per_atom": 0.69, "mean_states_per_eV_per_atom_in_ranges_from_the_fermi_level": {"−1.5 to 0 eV": 1.44, "−0.3 to 0 eV": 0.99, "0 to 0.3 eV": 0.76, "0 to 1.5 eV": 1.57}, "shares_at_the_fermi_level_percent": {"Ti 3d": 63, "Sc 3d": 23, "the rest": 14}, "states_at_the_fermi_level_per_eV_per_atom_of_its_element": {"Sc 3d": 0.46, "Ti 3d": 0.65}}, "structure": {"origin_choice": 2, "cell": {"a": 4.789, "b": 9.151, "c": 5.366}, "sites": [["Sc", "4e", 0.25, 0.0849, 0.0931], ["Ti", "2a", 0.25, 0.25, 0.5944], ["Ti", "2b", 0.25, 0.75, 0.1052], ["Ti", "4e", 0.25, 0.5906, 0.5724]], "relaxed_in": "r²SCAN", "starting_structure": "a calculated one from the Open Quantum Materials Database"}, "ground_state": {"method": "r²SCAN", "program": "our DFT code", "energy_above_hull_meV_per_atom": 82, "magnetic_order": "ferrimagnetic", "kind_of_order_is_decided_in_this_method": false}, "notes_on_the_results": {"notes": ["Within 1.5 eV of the Fermi level the density of states, per eV and atom and averaged over about 0.1 eV, is highest (2.52) at +1.25 eV. Within 1.5 eV of the Fermi level it is lowest (0.69) at the Fermi level.", "The remaining notes are on the crystal's structure and ground state.", "Another structure of this formula, one from OQMD in space group Cmcm, lies 23 meV per atom below the crystal.", "DFT often gives a metal weak moments that the real one lacks, so this one's may not be real."]}, "run_times": {"this_property": ["Our DFT code, r²SCAN single point with density of states (12 atoms, 224 k-points, 1,176-point k-mesh for the density of states, spin-polarised): 2.4 min on 16 vCPUs (Intel Xeon)."]}}